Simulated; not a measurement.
{"formula": "Se", "space_group": "P3_221", "property": "the electronic and static permittivities, Born charges and optical vibrations at Γ", "method": {"name": "the dielectric response, starting from the crystal as relaxed in RPBE", "program": "our DFT code", "run_in": "RPBE", "as_run": ["Our DFT code calculated the response to a field and the vibrations at Γ by perturbation theory in RPBE, for the relaxed crystal. The k-mesh may be coarse for the vibrations. It wasn't refined further, since a small error in their forces would change the static permittivity by under 4%."], "by_quantity": ["birefringence: RPBE, of the electrons alone, at long wavelengths; in size", "refractive index: RPBE, of the electrons alone, at long wavelengths"], "in_general": "Perturbation theory gives the electronic permittivity and, except in most magnets, the Born charges. Where it can't take the ground state's functional, another stands in. Harmonic vibrations give the ions' part. Against measurements, r²SCAN's electronic permittivity was typically 5% off (HSE06's 2%), at worst 31% high or 66% low, and the top frequency 3%. Across 120 crystals, r²SCAN's static permittivity was typically 4% off below 20, and 21% above. Our DFT code gives the electrons' response and force constants. A repeat uses VASP. Our own scripts take slopes where runs give only forces or Berry phases, impose symmetry and sum rules, find the modes, and apply Gonze and Lee's formulas."}, "notes": ["Our DFT code calculated the response to a field and the vibrations at Γ by perturbation theory in RPBE, for the relaxed crystal. The k-mesh may be coarse for the vibrations. It wasn't refined further, since a small error in their forces would change the static permittivity by under 4%."], "caution": "Some of these results are doubtful; see the notes after them.", "structure": {"cell": {"a": 6.129, "c": 5.004}, "sites": [["Se", "3a", 0.1595, 0, "2/3"]], "relaxed_in": "RPBE", "starting_structure": "a measured one from the Crystallography Open Database"}, "values": {"electronic_permittivity": 3.6, "static_permittivity": 3.6, "refractive_index": 1.897, "birefringence": 1.02, "lowest_optical_vibration_at_Γ_in_cm⁻¹": 24, "highest_vibration_at_Γ_without_the_longitudinal_shift_in_cm⁻¹": 268, "highest_vibration_at_Γ_with_the_longitudinal_shift_in_cm⁻¹": 268}, "notes_on_the_results": {"notes": ["Electronic permittivity ε∞, with the ions held: 2.24 in the plane of a and b and 6.33 along c, with a mean of 3.60. Well below the gap and above the vibrations, the mean gives a refractive index of 1.897, and the birefringence is 1.020, with the higher index for a field along c.", "Born charges in e, as means over directions: Se 0.00 (principal values −0.13, −0.11 and +0.24).", "Static permittivity, with the ions free and the cell held: 2.25 in the plane of a and b and 6.34 along c, with a mean of 3.61.", "Optical vibrations at Γ, without the longitudinal shift, in cm⁻¹: 24*, 109* (×2), 230* (×2), 268. Those marked * are infrared-active. With the field that a long polar wave brings, the polar vibrations reach 231 cm⁻¹ at most, so the highest frequency is still the 268 of one that isn't polar."], "on_the_method": {"caveats": ["Its layers, chains or molecules are all but unbound in this functional, so its volume probably depends on where the relaxation stopped."]}}, "run_times": {"this_calculation": ["Our DFT code, RPBE DFPT Γ-point phonons, permittivity and Born charges with their ground state (3 atoms, 150 k-points, 288-point k-mesh for the field's response in a reduced basis): 1.8 min on 4 vCPUs (Intel Xeon)."]}}